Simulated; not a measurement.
{"defect": "a vacancy of Si", "place": "2.3 Å into the 4H-SiC from interface 1, 4H-SiC(11-20) under SiO₂", "stack": "SiO₂ on 4H-SiC(11-20)", "series": ["the Si vacancy in a stack of SiO₂ on 4H-SiC(11-20), by its depth at interface 1, 4H-SiC(11-20) under SiO₂"], "model": "The clean cell has 247 atoms and is 10.7 × 10.1 Å in the plane. It repeats 15 Å of 4H-SiC and 11 Å of amorphous SiO₂, with no vacuum. In the plane the 4H-SiC has r²SCAN's lattice constant (a = 3.078 Å). The film is one small, fully bonded network of about 2.2 g/cm³, which stands in for the glass. Interface 1 has seven Si–O, four C–Si and three C–O bonds to the film. Interface 2 has seven Si–O, five C–Si and two C–O bonds to the film. The cell is one of 48 networks that were annealed by switching bonds under a model of springs, with four H atoms on chosen sorts of site. The learned potential PET-MAD relaxed the lowest, and r²SCAN chose among eight for a low energy, a clean gap, a small field in the channel and a usual density. The cell was aged until 47 anneals and pushes with PET-MAD proposed nothing that r²SCAN put 0.01 eV lower. r²SCAN then relaxed its atoms and its period. A real interface has many local structures, and this is only one.", "method": "Plane-wave PAW DFT in our DFT code, with waves that fade out about a cutoff of 510 eV and end at 561, the one k-point (¼, ¼, ¼) and 0.01 eV of Gaussian smearing. The meta-GGA r²SCAN and the screened hybrid HSE06 each relaxed all the atoms, at a fixed lattice. The learned potential PET-MAD, which knows no charge, relaxed 84 starts near this site and proposed 30 forms. Rough neutral single points, and then the relaxed states' orbitals, suggested which charges could be stable with the Fermi level between about -0.2 and 3.4 eV on HSE06's scale below. No charge past ±4 was tried, nor past ±2 in a cell that differs from the clean one only by an O atom or an added H. r²SCAN relaxed the likeliest forms, and some that were built by rule, with the charge +4, +2, +1, 0, −1, −2, −3 or −4. In each charge that it held, it also relaxed any new form among the lowest two that another learned potential found from those forms and 32 or more distortions. That search had two rounds, whose starts and forms are counted together, repeats included. The second had more and other distortions, and handed up to twice as many forms to r²SCAN. HSE06 relaxed the lowest of them and further starts, with the charge +2, +1, 0, −1, −2, −3 or −4. Each charge's lowest state was then solved again, in every functional, with a free spin and a search for lower electronic states. A charge counts only if it stays at the defect. Its periodic images are removed by this study's own solution of Komsa and Pasquarello's model, with a Gaussian charge and a fitted dipole between layers of calculated permittivity, lined up at the far atoms. As a check, HSE06 relaxed each state again in a cell of twice the area, without that search. A layer's band edges are calculated apart, in the same functional on a k-mesh, and lined up by the potential at its inner atoms. They are the bulk material's, and lack a thin layer's confinement, though a monolayer's are those of the lone sheet. A crystal's have r²SCAN's shift from spin–orbit coupling, which nothing else has, and a glass's lie in the tails of its bands. No energy has vibrations or temperature.", "known_errors": "Against 10 measured levels of dangling bonds at Si and SiC under SiO₂, HSE06 was 0.58 eV off on average (28% of the gap). That failed our check, as it did no better between like cases than predicting no change. On Si its +1/0 levels were on average 0.31 eV too low (28%), and its 0/−1 levels 0.13 eV too high (12%). On SiC those of a C adatom over a second-layer C, which may not be the measured centre, were 2.01 eV too high (62%). On the hollow site, which was tried afterwards, its +1/0 level was 0.43 eV too low (13%), and its 0/−1 level 0.92 eV too high (28%). Against 46 measured levels of main-group defects in bulk crystals, placed in the middle of such stacks' channels, HSE06 gave a value for 43, and was 0.13 eV off on average (7% of the gap). That missed our marks, but beat predicting no change between like cases. Against 24 measured levels of transition metals placed likewise, HSE06 was 0.18 eV off on average (13% of the gap). That passed our check. Against 9 measured levels in insulators, which are less surely assigned, HSE06 gave a value for 7, and was 0.54 eV off on average (8% of the insulator's calculated gap), mostly too low. That missed our marks, but beat predicting no change between like cases. Against 36 measured valence offsets at insulators, HSE06 was 0.73 eV off on average (36% of their size), mostly too low. That missed our marks, but beat predicting no change between like cases. HSE06's isotropic hyperfine couplings were a median of 22% from 9 measured ones. That missed our marks, but beat predicting no change between like cases. A 4×4 k-mesh moved r²SCAN's formation energies of seven defects by up to 0.03 eV (about 1%) in a stack on Si that is 12 Å wide, and a Si vacancy's by 0.18 eV (about 5%) in one of 11 Å. The search for forms had one round unless the method says two, and it can miss a lower one, above all in a glass. After one round, a harder search put some charge over 0.1 eV lower in r²SCAN in 18 of 70 random defects, by 0.55 eV on average (19% of those formation energies) and up to 1.3. After two, a third round did so in 8 of 50 others, by 0.47 eV on average (23% of those formation energies) and up to 1.0. A state with fewer than two unpaired electrons had our DFT code's light search for lower electronic states, and its standard one lowered none of 180 such states. In 139 defects, VASP's r²SCAN levels on the same structures differed by 0.02 eV on average (0.8% of the first layer's HSE06 gap).", "notes": ["In HSE06's charge +2, +1, 0 and −1 a neighbouring C has moved into the vacant site and left its own, which makes another defect. So a level between such a charge and another joins two different defects.", "In charge −1 the atoms ended in different forms in HSE06 and r²SCAN, so part of their difference is one of structure.", "In HSE06's charge +2 and +1 the defect's rebonding has left Si145 short of a bond, about 4 Å away and 0.3 Å into the 4H-SiC from interface 1, 4H-SiC(11-20) under SiO₂. A carrier on such an atom counts as staying at the defect, but the place given and the model of the images don't follow it there. ", "HSE06's charge 0 has opposed spins, and is a broken-symmetry state.", "In r²SCAN charge −1 has another spin than in HSE06."], "conventions": "Edges, levels and orbitals count from each functional's own valence edge of 4H-SiC, where that layer comes nearest to the defect. A formation energy has the Fermi level there, and exchanges atoms with Si. A solid element has its r²SCAN structure, a dense k-mesh, and no spin unless it's Cr, Mn, Fe, Co or Ni. Atoms keep their numbers in the clean stack. The near atoms' places count from the defect's centre, with z across the layers. Each is at its periodic image nearest that, so a bond may cross the cell's edge. An IAO charge is an atom's charge in our DFT code's intrinsic atomic orbitals. A distortion includes any shift of whole layers against each other, which so small a cell can exaggerate.", "the_site_in_the_clean_stack_in_HSE06": {"atoms": [{"atom": "Si139", "bonds_angstrom": ["C 1.868", "C 1.882", "C 1.884", "C 1.895"], "bond_angles_degrees": [107.1, 108.6, 108.6, 108.8, 111.2, 112.5], "iao_charge": 1.05}], "distances_between_its_neighbours_angstrom": [3.02, 3.04, 3.06, 3.07, 3.11, 3.14]}, "band_edges_eV": {"HSE06": {"4H-SiC": {"valence": 0.0, "conduction": 3.13}, "amorphous SiO₂": {"valence": -2.4, "conduction": 5.07}}, "HISS": {"4H-SiC": {"valence": 0.0, "conduction": 3.67}, "amorphous SiO₂": {"valence": -2.72, "conduction": 5.82}}, "TASK": {"4H-SiC": {"valence": 0.0, "conduction": 2.96}, "amorphous SiO₂": {"valence": -2.22, "conduction": 6.28}}, "r²SCAN": {"4H-SiC": {"valence": 0.0, "conduction": 2.6}, "amorphous SiO₂": {"valence": -1.99, "conduction": 4.37}}, "G₀W₀ from HSE06, in the bulk crystal, on HSE06's scale, with no like correction to the defect's levels": {"known_error": "G₀W₀'s edges aren't shown to be better than the hybrids'. It has no vertex terms or vibrations, its gap of Si is 1.41 eV, or 26% over the 1.12 measured at room temperature, and a start from r²SCAN made seven crystals' gaps 6 to 15% narrower.", "4H-SiC": {"valence": -0.68, "conduction": 3.01}}}, "lowest held charges as the Fermi level rises through the gap of 4H-SiC": {"HSE06": ["+2", "+1", "0", "−1", "−2", "−3"], "HISS": ["+2", "+1", "0", "−1", "−2", "−3"], "TASK": ["+2", "+1", "0", "−2", "−3"], "r²SCAN": ["+2", "+1", "0", "−1", "−2"]}, "charge_transition_levels": [{"charges": "+2/+1", "eV": {"HSE06": 1.1, "HISS": 1.26, "TASK": 0.84, "r²SCAN": 0.74}, "against 4H-SiC": {"in the gap": ["HSE06", "HISS", "TASK", "r²SCAN"]}, "in_HSE06": {"both_charges_can_be_the_lowest": true, "mass_weighted_distortion_angstrom_root_u": 0.8, "from the edges of 4H-SiC, eV": {"over_valence": 1.1, "under_conduction": 2.03}, "from the edges of amorphous SiO₂, eV": {"over_valence": 3.5, "under_conduction": 3.97}, "at the fixed atoms of charge +2": {"vertical_level_eV": 1.49, "relaxation_energy_eV": 0.39}, "at the fixed atoms of charge +1": {"vertical_level_eV": 0.73, "relaxation_energy_eV": 0.38}, "eV in a cell of twice the area": 1.14}}, {"charges": "+1/0", "eV": {"HSE06": 1.86, "HISS": 2.17, "TASK": 1.69, "r²SCAN": 1.49}, "against 4H-SiC": {"in the gap": ["HSE06", "HISS", "TASK", "r²SCAN"]}, "in_HSE06": {"both_charges_can_be_the_lowest": true, "mass_weighted_distortion_angstrom_root_u": 4.0, "from the edges of 4H-SiC, eV": {"over_valence": 1.86, "under_conduction": 1.27}, "from the edges of amorphous SiO₂, eV": {"over_valence": 4.26, "under_conduction": 3.21}, "at the fixed atoms of charge +1": {"vertical_level_eV": 2.8, "relaxation_energy_eV": 0.94}, "at the fixed atoms of charge 0": {"vertical_level_eV": 1.23, "relaxation_energy_eV": 0.63}, "eV in a cell of twice the area": 1.86}}, {"charges": "0/−1", "eV": {"HSE06": 2.46, "HISS": 2.89, "TASK": 2.21, "r²SCAN": 1.82}, "against 4H-SiC": {"in the gap": ["HSE06", "HISS", "TASK", "r²SCAN"]}, "in_HSE06": {"both_charges_can_be_the_lowest": true, "mass_weighted_distortion_angstrom_root_u": 2.0, "from the edges of 4H-SiC, eV": {"over_valence": 2.46, "under_conduction": 0.68}, "from the edges of amorphous SiO₂, eV": {"over_valence": 4.85, "under_conduction": 2.62}, "at the fixed atoms of charge 0": {"vertical_level_eV": 2.99, "relaxation_energy_eV": 0.53}, "at the fixed atoms of charge −1": {"vertical_level_eV": 1.91, "relaxation_energy_eV": 0.54}, "eV in a cell of twice the area": 2.45}}, {"charges": "−1/−2", "eV": {"HSE06": 2.92, "HISS": 3.02, "TASK": 1.37, "r²SCAN": 2.23}, "against 4H-SiC": {"in the gap": ["HSE06", "HISS", "TASK", "r²SCAN"]}, "in_HSE06": {"both_charges_can_be_the_lowest": true, "mass_weighted_distortion_angstrom_root_u": 10.7, "note": "The two charges differ in their bonds, so the distortion and any relaxation energy include that rebonding, which may have a barrier.", "from the edges of 4H-SiC, eV": {"over_valence": 2.92, "under_conduction": 0.21}, "from the edges of amorphous SiO₂, eV": {"over_valence": 5.32, "under_conduction": 2.15}, "at the fixed atoms of charge −1": {"vertical_level_eV": 3.73, "relaxation_energy_eV": 0.81}, "at the fixed atoms of charge −2": {"vertical_level_eV": 2.19, "relaxation_energy_eV": 0.73}, "eV in a cell of twice the area": 2.95}}, {"charges": "−2/−3", "eV": {"HSE06": 3.1, "HISS": 3.61, "TASK": 2.78, "r²SCAN": 2.7}, "against 4H-SiC": {"in the gap": ["HSE06", "HISS", "TASK"], "over the conduction edge": ["r²SCAN"]}, "in_HSE06": {"both_charges_can_be_the_lowest": true, "mass_weighted_distortion_angstrom_root_u": 1.0, "from the edges of 4H-SiC, eV": {"over_valence": 3.1, "under_conduction": 0.04}, "from the edges of amorphous SiO₂, eV": {"over_valence": 5.49, "under_conduction": 1.98}, "at the fixed atoms of charge −2": {"vertical_level_eV": 3.5, "relaxation_energy_eV": 0.4}, "at the fixed atoms of charge −3": {"vertical_level_eV": 2.66, "relaxation_energy_eV": 0.44}, "eV in a cell of twice the area": 3.03}}], "U = E(q+1) + E(q−1) − 2E(q), in eV, by q": {"+1": {"HSE06": 0.76, "HISS": 0.91, "TASK": 0.85, "r²SCAN": 0.74}, "0": {"HSE06": 0.59, "HISS": 0.72, "TASK": 0.52, "r²SCAN": 0.33}, "−1": {"HSE06": 0.47, "HISS": 0.14, "TASK": -0.84, "r²SCAN": 0.41}, "−2": {"HSE06": 0.17, "HISS": 0.59, "TASK": 1.41, "r²SCAN": 0.47}, "−3": {"r²SCAN": 0.58}}, "charge_states": [{"charge": "+2", "formation_energy_eV": {"HSE06": 3.71, "HISS": 3.66, "r²SCAN": 4.46}, "in_HSE06": {"net_spin_moment_mu_B": 0, "atoms": [{"atom": "C158", "bonds_angstrom": {"C130": 1.491, "Si185": 1.897, "Si157": 1.937, "Si151": 1.972}, "bond_angles_degrees": [101.8, 104.4, 104.5, 107.9, 115.3, 120.9], "iao_charge": -0.82, "iao_charge_in_the_clean_stack": -1.15}, {"atom": "C140", "bonds_angstrom": {"C130": 1.536, "Si159": 1.928, "Si127": 1.938, "Si133": 2.011}, "bond_angles_degrees": [102.0, 104.7, 105.4, 107.0, 109.6, 126.5], "iao_charge": -0.77, "iao_charge_in_the_clean_stack": -1.09}, {"atom": "C126", "bonds_angstrom": {"C130": 1.491, "Si107": 1.943, "Si119": 1.969, "Si125": 1.985}, "bond_angles_degrees": [100.7, 103.2, 103.7, 105.0, 119.4, 122.3], "iao_charge": -0.71, "iao_charge_in_the_clean_stack": -1.06}, {"atom": "C130", "bonds_angstrom": {"C158": 1.491, "C126": 1.491, "C140": 1.536}, "bond_angles_degrees": [117.1, 117.9, 122.7], "iao_charge": 0.17, "iao_charge_in_the_clean_stack": -1.07}, {"atom": "Si113", "bonds_angstrom": {"C98": 1.866, "C118": 1.871, "C114": 1.92}, "bond_angles_degrees": [106.8, 107.9, 111.4], "iao_charge": 0.72, "iao_charge_in_the_clean_stack": 1.05}, {"atom": "Si129", "bonds_angstrom": {"C136": 1.84, "C116": 1.877, "C148": 1.951}, "bond_angles_degrees": [104.6, 107.4, 110.9], "iao_charge": 0.76, "iao_charge_in_the_clean_stack": 1.04}, {"atom": "Si145", "bonds_angstrom": {"O242": 1.573, "C146": 1.801, "C150": 1.82}, "bond_angles_degrees": [109.2, 125.2, 125.6], "iao_charge": 1.39, "iao_charge_in_the_clean_stack": 1.3}], "distances_across_the_defect_angstrom": {"C158–C130": 1.49, "C126–C130": 1.49, "C140–C130": 1.54, "C158–C126": 2.56, "C158–C140": 2.58, "C140–C126": 2.66}, "new_bonds_angstrom": {"C126–C130": 1.49, "C130–C140": 1.54, "C130–C158": 1.49}, "broken_bonds_angstrom": {"Si113–C130": 3.41, "Si129–C130": 3.46, "C130–Si145": 4.03}, "largest_move_of_a_host_atom_angstrom": {"within 5 Å": 2.4, "beyond": 0.16}, "localised_orbitals": [{"eV": 1.36, "spin": "both", "filling": 0.0, "share_on_the_near_atoms": 0.78, "largest_shares": {"C130": 0.34, "C126": 0.07, "C158": 0.06}}], "included_correction_for_periodic_images_eV": 0.36, "near_atoms_angstrom": {"C130": [-0.48, 0.14, -0.09], "C158": [-0.84, -0.52, 1.2], "C140": [-0.1, 1.63, -0.04], "C126": [-0.86, -0.55, -1.36], "Si185": [0.1, 0.12, 2.72], "Si157": [-0.95, -2.45, 1.33], "Si133": [1.75, 2.39, 0.03], "Si159": [-0.94, 2.45, 1.49], "Si113": [2.63, -0.15, -1.48], "Si107": [-0.03, 0.0, -3.03], "Si129": [1.77, -2.49, -0.01], "Si151": [-2.69, 0.1, 1.46], "O242": [1.67, -0.31, 2.56], "Si127": [-0.92, 2.47, -1.58], "Si125": [-0.95, -2.53, -1.5], "Si119": [-2.74, 0.0, -1.52], "C114": [2.62, 1.77, -1.48], "C98": [1.72, -0.69, -3.01], "Si145": [3.0, 0.23, 1.93], "C148": [0.79, -3.14, 1.55], "C116": [0.82, -3.17, -1.48], "C146": [2.82, 1.99, 1.59], "C118": [4.41, -0.71, -1.5], "C136": [3.46, -3.22, -0.06], "C150": [4.51, -0.75, 1.64]}}, "change of HSE06's formation energy in a cell of twice the area, eV": -0.05, "higher_forms_without_the_electronic_search": {"r²SCAN": [{"eV_higher": 0.14, "net_spin_moment_mu_B": 0, "new_bonds_angstrom": {"C126–C130": 1.52, "C126–C140": 1.53, "C126–C158": 1.5}, "broken_bonds_angstrom": {"Si107–C126": 3.53, "Si119–C126": 3.6, "Si125–C126": 3.64}}, {"eV_higher": 0.67, "net_spin_moment_mu_B": 0, "new_bonds_angstrom": {"C126–C140": 1.52, "C130–C140": 1.55, "C140–C158": 1.49}, "broken_bonds_angstrom": {"Si127–C140": 3.49, "Si133–C140": 3.58, "C140–Si159": 3.44}}, {"eV_higher": 1.14, "net_spin_moment_mu_B": 0, "new_bonds_angstrom": {"C126–C158": 1.53, "C130–C158": 1.52, "C140–C158": 1.53}, "broken_bonds_angstrom": {"Si151–C158": 3.56, "Si157–C158": 3.56, "C158–Si185": 3.28}}]}}, {"charge": "+1", "formation_energy_eV": {"HSE06": 4.81, "HISS": 4.92, "r²SCAN": 5.2}, "in_HSE06": {"net_spin_moment_mu_B": 1, "atoms": [{"atom": "C158", "bonds_angstrom": {"C130": 1.533, "Si185": 1.869, "Si157": 1.907, "Si151": 1.915}, "bond_angles_degrees": [101.7, 105.9, 105.9, 108.4, 113.8, 119.7], "iao_charge": -0.85, "iao_charge_in_the_clean_stack": -1.15}, {"atom": "C140", "bonds_angstrom": {"C130": 1.566, "Si159": 1.9, "Si127": 1.913, "Si133": 1.967}, "bond_angles_degrees": [103.5, 105.5, 105.9, 105.9, 109.0, 125.5], "iao_charge": -0.77, "iao_charge_in_the_clean_stack": -1.09}, {"atom": "C126", "bonds_angstrom": {"C130": 1.55, "Si119": 1.901, "Si107": 1.908, "Si125": 1.946}, "bond_angles_degrees": [101.1, 104.0, 105.2, 106.9, 117.3, 121.0], "iao_charge": -0.76, "iao_charge_in_the_clean_stack": -1.06}, {"atom": "C130", "bonds_angstrom": {"C158": 1.533, "C126": 1.55, "C140": 1.566}, "bond_angles_degrees": [117.0, 117.2, 122.9], "iao_charge": -0.04, "iao_charge_in_the_clean_stack": -1.07}, {"atom": "Si113", "bonds_angstrom": {"C118": 1.875, "C98": 1.875, "C114": 1.932}, "bond_angles_degrees": [105.9, 106.9, 110.8], "iao_charge": 0.72, "iao_charge_in_the_clean_stack": 1.05}, {"atom": "Si129", "bonds_angstrom": {"C136": 1.845, "C116": 1.886, "C148": 1.961}, "bond_angles_degrees": [103.7, 106.8, 109.9], "iao_charge": 0.75, "iao_charge_in_the_clean_stack": 1.04}, {"atom": "Si145", "bonds_angstrom": {"O242": 1.57, "C146": 1.799, "C150": 1.82}, "bond_angles_degrees": [109.5, 125.2, 125.2], "iao_charge": 1.39, "iao_charge_in_the_clean_stack": 1.3}], "distances_across_the_defect_angstrom": {"C158–C130": 1.53, "C126–C130": 1.55, "C140–C130": 1.57, "C158–C126": 2.63, "C158–C140": 2.64, "C140–C126": 2.74}, "new_bonds_angstrom": {"C126–C130": 1.55, "C130–C140": 1.57, "C130–C158": 1.53}, "broken_bonds_angstrom": {"Si113–C130": 3.4, "Si129–C130": 3.45, "C130–Si145": 4.0}, "largest_move_of_a_host_atom_angstrom": {"within 5 Å": 2.39, "beyond": 0.15}, "hirshfeld_spins": {"C130": 0.47}, "hyperfine_couplings_MHz": [{"atom": "C130", "isotope": "C-13", "isotropic": 120.0, "principal_values": [56.7, 56.9, 246.4]}, {"atom": "Si151", "isotope": "Si-29", "isotropic": -91.0, "principal_values": [-102.4, -85.8, -84.9]}, {"atom": "Si119", "isotope": "Si-29", "isotropic": -85.3, "principal_values": [-94.7, -81.4, -79.7]}, {"atom": "C140", "isotope": "C-13", "isotropic": -25.2, "principal_values": [-27.1, -25.2, -23.3]}], "localised_orbitals": [{"eV": 0.9, "spin": "up", "filling": 1.0, "share_on_the_near_atoms": 0.78, "largest_shares": {"C130": 0.35, "C126": 0.07, "C158": 0.06}}, {"eV": 2.88, "spin": "down", "filling": 0.0, "share_on_the_near_atoms": 0.69, "largest_shares": {"C130": 0.31, "Si151": 0.05}}], "included_correction_for_periodic_images_eV": 0.09, "near_atoms_angstrom": {"C130": [-0.47, 0.15, -0.09], "C158": [-0.86, -0.53, 1.23], "C140": [-0.09, 1.66, -0.04], "C126": [-0.9, -0.57, -1.4], "Si185": [0.09, 0.11, 2.71], "Si157": [-0.94, -2.43, 1.33], "Si133": [1.74, 2.39, 0.02], "Si113": [2.62, -0.17, -1.46], "Si159": [-0.93, 2.46, 1.47], "Si107": [-0.04, -0.03, -3.02], "Si151": [-2.66, 0.08, 1.45], "Si129": [1.78, -2.47, -0.03], "Si127": [-0.92, 2.47, -1.56], "Si125": [-0.94, -2.51, -1.52], "O242": [1.68, -0.3, 2.57], "Si119": [-2.71, -0.02, -1.54], "C114": [2.62, 1.76, -1.48], "C98": [1.73, -0.7, -3.02], "Si145": [3.0, 0.23, 1.91], "C148": [0.8, -3.13, 1.54], "C116": [0.82, -3.17, -1.49], "C146": [2.83, 1.99, 1.58], "C118": [4.42, -0.71, -1.51], "C136": [3.47, -3.23, -0.08], "C150": [4.5, -0.75, 1.62]}}, "change of HSE06's formation energy in a cell of twice the area, eV": -0.01, "higher_forms_without_the_electronic_search": {"r²SCAN": [{"eV_higher": 0.19, "net_spin_moment_mu_B": 1, "new_bonds_angstrom": {"C126–C130": 1.57, "C126–C140": 1.56, "C126–C158": 1.56}, "broken_bonds_angstrom": {"Si107–C126": 3.44, "Si119–C126": 3.54, "Si125–C126": 3.59}}, {"eV_higher": 0.62, "net_spin_moment_mu_B": 1, "new_bonds_angstrom": {"C126–C140": 1.57, "C130–C140": 1.6, "C140–C158": 1.55}, "broken_bonds_angstrom": {"Si127–C140": 3.44, "Si133–C140": 3.55, "C140–Si159": 3.41}}]}}, {"charge": "0", "formation_energy_eV": {"HSE06": 6.67, "HISS": 7.09, "r²SCAN": 6.69}, "in_HSE06": {"net_spin_moment_mu_B": 0, "atoms": [{"atom": "C158", "bonds_angstrom": {"C130": 1.534, "Si185": 1.864, "Si151": 1.904, "Si157": 1.905}, "bond_angles_degrees": [103.0, 106.5, 107.5, 108.4, 110.7, 120.2], "iao_charge": -0.86, "iao_charge_in_the_clean_stack": -1.15}, {"atom": "C140", "bonds_angstrom": {"C130": 1.574, "Si159": 1.9, "Si127": 1.906, "Si133": 1.995}, "bond_angles_degrees": [103.3, 105.0, 105.3, 106.4, 108.2, 126.8], "iao_charge": -0.78, "iao_charge_in_the_clean_stack": -1.09}, {"atom": "C126", "bonds_angstrom": {"C130": 1.542, "Si119": 1.894, "Si107": 1.898, "Si125": 1.943}, "bond_angles_degrees": [101.3, 105.0, 105.4, 107.8, 116.2, 120.0], "iao_charge": -0.76, "iao_charge_in_the_clean_stack": -1.06}, {"atom": "C130", "bonds_angstrom": {"C158": 1.534, "C126": 1.542, "C140": 1.574}, "bond_angles_degrees": [116.9, 117.5, 122.2], "iao_charge": -0.04, "iao_charge_in_the_clean_stack": -1.07}, {"atom": "Si129", "bonds_angstrom": {"C136": 1.848, "C116": 1.879, "C148": 1.927}, "bond_angles_degrees": [106.8, 107.2, 113.3], "iao_charge": 0.73, "iao_charge_in_the_clean_stack": 1.04}, {"atom": "Si113", "bonds_angstrom": {"C118": 1.884, "C114": 1.914, "C98": 1.97}, "bond_angles_degrees": [101.6, 103.5, 110.3], "iao_charge": 0.69, "iao_charge_in_the_clean_stack": 1.05}, {"atom": "Si145", "bonds_angstrom": {"O242": 1.611, "C146": 1.86, "C150": 1.883}, "bond_angles_degrees": [102.9, 115.2, 119.8], "iao_charge": 1.06, "iao_charge_in_the_clean_stack": 1.3}], "distances_across_the_defect_angstrom": {"C158–C130": 1.53, "C126–C130": 1.54, "C140–C130": 1.57, "C158–C126": 2.62, "C158–C140": 2.66, "C140–C126": 2.73}, "new_bonds_angstrom": {"C126–C130": 1.54, "C130–C140": 1.57, "C130–C158": 1.53}, "broken_bonds_angstrom": {"Si113–C130": 3.37, "Si129–C130": 3.49, "C130–Si145": 3.63}, "largest_move_of_a_host_atom_angstrom": {"within 5 Å": 2.38, "beyond": 0.17}, "hirshfeld_spins": {"C130": 0.45, "Si129": -0.32, "Si145": -0.13}, "localised_orbitals": [{"eV": 1.32, "spin": "up", "filling": 1.0, "share_on_the_near_atoms": 0.78, "largest_shares": {"C130": 0.35, "C126": 0.07, "C158": 0.07}}, {"eV": 1.41, "spin": "down", "filling": 1.0, "share_on_the_near_atoms": 0.54, "largest_shares": {"Si129": 0.26, "Si145": 0.14, "Si113": 0.09, "C148": 0.04}}, {"eV": 2.84, "spin": "up", "filling": 0.0, "share_on_the_near_atoms": 0.54, "largest_shares": {"Si129": 0.26, "Si145": 0.12, "Si113": 0.1, "C136": 0.04}}, {"eV": 3.24, "spin": "down", "filling": 0.0, "share_on_the_near_atoms": 0.72, "largest_shares": {"C130": 0.32}}], "included_correction_for_periodic_images_eV": 0.0, "near_atoms_angstrom": {"C130": [-0.46, 0.12, -0.1], "C158": [-0.88, -0.55, 1.21], "C140": [-0.08, 1.64, -0.06], "C126": [-0.9, -0.58, -1.41], "Si185": [0.15, 0.08, 2.63], "O242": [1.67, -0.35, 2.3], "Si157": [-0.94, -2.45, 1.35], "Si159": [-0.93, 2.42, 1.46], "Si113": [2.68, -0.06, -1.3], "Si133": [1.76, 2.41, 0.0], "Si107": [-0.01, -0.02, -2.99], "Si151": [-2.67, 0.06, 1.45], "Si127": [-0.92, 2.46, -1.56], "Si125": [-0.94, -2.52, -1.51], "Si119": [-2.71, -0.03, -1.54], "Si129": [1.74, -2.58, 0.02], "Si145": [2.87, 0.14, 1.34], "C98": [1.75, -0.67, -2.93], "C114": [2.64, 1.84, -1.53], "C116": [0.81, -3.2, -1.49], "C148": [0.77, -3.21, 1.57], "C146": [2.81, 1.99, 1.53], "C118": [4.43, -0.71, -1.52], "C136": [3.46, -3.25, -0.09], "C150": [4.5, -0.77, 1.55]}}, "change of HSE06's formation energy in a cell of twice the area, eV": -0.02, "higher_forms_without_the_electronic_search": {"r²SCAN": [{"eV_higher": 0.6, "net_spin_moment_mu_B": 0, "new_bonds_angstrom": {"C126–C130": 1.57, "C126–C140": 1.55, "C126–C158": 1.59}, "broken_bonds_angstrom": {"Si107–C126": 3.24, "Si119–C126": 3.39, "Si125–C126": 3.48}}, {"eV_higher": 0.72, "net_spin_moment_mu_B": 0, "new_bonds_angstrom": {"C126–C130": 1.59, "C130–C140": 1.58, "C130–C158": 1.56}, "broken_bonds_angstrom": {"Si113–C130": 3.65, "Si129–C130": 3.68, "C130–Si145": 4.23}}, {"eV_higher": 0.94, "net_spin_moment_mu_B": 2}, {"eV_higher": 1.9, "net_spin_moment_mu_B": 0}]}}, {"charge": "−1", "formation_energy_eV": {"HSE06": 9.13, "HISS": 9.98, "r²SCAN": 8.51}, "in_HSE06": {"net_spin_moment_mu_B": 1, "atoms": [{"atom": "C158", "bonds_angstrom": {"C130": 1.532, "Si185": 1.867, "Si151": 1.902, "Si157": 1.904}, "bond_angles_degrees": [102.8, 106.9, 107.9, 108.9, 110.2, 119.7], "iao_charge": -0.86, "iao_charge_in_the_clean_stack": -1.15}, {"atom": "C140", "bonds_angstrom": {"C130": 1.569, "Si159": 1.896, "Si127": 1.9, "Si133": 2.007}, "bond_angles_degrees": [102.9, 105.1, 105.9, 106.0, 108.7, 126.5], "iao_charge": -0.78, "iao_charge_in_the_clean_stack": -1.09}, {"atom": "C126", "bonds_angstrom": {"C130": 1.546, "Si119": 1.894, "Si107": 1.896, "Si125": 1.949}, "bond_angles_degrees": [100.9, 104.5, 105.6, 108.5, 116.0, 120.4], "iao_charge": -0.76, "iao_charge_in_the_clean_stack": -1.06}, {"atom": "C130", "bonds_angstrom": {"C158": 1.532, "C126": 1.546, "C140": 1.569}, "bond_angles_degrees": [116.7, 117.3, 122.8], "iao_charge": -0.04, "iao_charge_in_the_clean_stack": -1.07}, {"atom": "Si113", "bonds_angstrom": {"C118": 1.912, "C114": 1.99, "C98": 2.069, "Si145": 2.494}, "bond_angles_degrees": [92.7, 95.2, 97.0, 99.5, 105.5, 159.2], "iao_charge": 0.64, "iao_charge_in_the_clean_stack": 1.05}, {"atom": "Si129", "bonds_angstrom": {"C136": 1.877, "C116": 1.901, "C148": 1.981}, "bond_angles_degrees": [102.4, 106.5, 107.4], "iao_charge": 0.56, "iao_charge_in_the_clean_stack": 1.04}, {"atom": "Si145", "bonds_angstrom": {"O242": 1.627, "C146": 1.866, "C150": 1.91, "Si113": 2.494}, "bond_angles_degrees": [99.2, 101.3, 105.8, 112.3, 117.7, 121.4], "iao_charge": 0.95, "iao_charge_in_the_clean_stack": 1.3}], "distances_across_the_defect_angstrom": {"C158–C130": 1.53, "C126–C130": 1.55, "C140–C130": 1.57, "C158–C126": 2.62, "C158–C140": 2.65, "C140–C126": 2.74}, "new_bonds_angstrom": {"Si113–Si145": 2.49, "C126–C130": 1.55, "C130–C140": 1.57, "C130–C158": 1.53}, "broken_bonds_angstrom": {"Si113–C130": 3.28, "Si129–C130": 3.43, "C130–Si145": 3.65}, "largest_move_of_a_host_atom_angstrom": {"within 5 Å": 2.39, "beyond": 0.2}, "hirshfeld_spins": {"C130": 0.46}, "hyperfine_couplings_MHz": [{"atom": "C130", "isotope": "C-13", "isotropic": 119.4, "principal_values": [57.4, 57.6, 243.3]}, {"atom": "Si151", "isotope": "Si-29", "isotropic": -94.6, "principal_values": [-106.0, -89.3, -88.5]}, {"atom": "Si119", "isotope": "Si-29", "isotropic": -84.5, "principal_values": [-93.8, -80.8, -79.0]}, {"atom": "C140", "isotope": "C-13", "isotropic": -24.3, "principal_values": [-26.4, -24.4, -22.0]}], "localised_orbitals": [{"eV": 1.75, "spin": "up", "filling": 1.0, "share_on_the_near_atoms": 0.76, "largest_shares": {"C130": 0.32, "C126": 0.06, "C158": 0.06, "C140": 0.05}}, {"eV": 2.11, "spin": "down", "filling": 1.0, "share_on_the_near_atoms": 0.54, "largest_shares": {"Si129": 0.2, "Si145": 0.16, "Si113": 0.12, "C98": 0.05}}, {"eV": 2.13, "spin": "up", "filling": 1.0, "share_on_the_near_atoms": 0.56, "largest_shares": {"Si129": 0.21, "Si145": 0.13, "Si113": 0.11, "C114": 0.05}}, {"eV": 3.68, "spin": "down", "filling": 0.0, "share_on_the_near_atoms": 0.67, "largest_shares": {"C130": 0.29, "Si151": 0.04, "Si119": 0.04}}], "included_correction_for_periodic_images_eV": 0.08, "near_atoms_angstrom": {"C130": [-0.47, 0.13, -0.11], "C158": [-0.88, -0.54, 1.2], "C140": [-0.09, 1.65, -0.06], "C126": [-0.9, -0.58, -1.41], "Si185": [0.18, 0.1, 2.61], "O242": [1.7, -0.31, 2.27], "Si113": [2.63, -0.15, -1.15], "Si157": [-0.92, -2.44, 1.32], "Si159": [-0.92, 2.43, 1.45], "Si133": [1.77, 2.41, 0.01], "Si107": [-0.01, -0.03, -3.0], "Si151": [-2.66, 0.07, 1.45], "Si129": [1.77, -2.47, -0.07], "Si127": [-0.92, 2.45, -1.56], "Si125": [-0.93, -2.53, -1.52], "Si119": [-2.71, -0.04, -1.53], "Si145": [2.89, 0.2, 1.3], "C98": [1.74, -0.68, -2.94], "C114": [2.62, 1.81, -1.53], "C148": [0.8, -3.18, 1.5], "C116": [0.8, -3.22, -1.52], "C146": [2.81, 2.05, 1.57], "C118": [4.41, -0.73, -1.5], "C136": [3.47, -3.28, -0.09], "C150": [4.52, -0.76, 1.57]}}, "change of HSE06's formation energy in a cell of twice the area, eV": -0.02, "higher_forms_without_the_electronic_search": {"HSE06": [{"eV_higher": 0.29, "net_spin_moment_mu_B": 3}], "r²SCAN": [{"eV_higher": 0.22, "net_spin_moment_mu_B": 1}, {"eV_higher": 0.28, "net_spin_moment_mu_B": 1, "new_bonds_angstrom": {"Si113–Si145": 2.5, "C126–C130": 1.56, "C130–C140": 1.58, "C130–C158": 1.54}, "broken_bonds_angstrom": {"Si113–C130": 3.26, "Si129–C130": 3.42, "C130–Si145": 3.64}}, {"eV_higher": 1.1, "net_spin_moment_mu_B": 3, "new_bonds_angstrom": {"C126–C130": 1.58, "C126–C140": 1.56, "C126–C158": 1.56}, "broken_bonds_angstrom": {"Si107–C126": 3.34, "Si119–C126": 3.44, "Si125–C126": 3.45}}, {"eV_higher": 1.16, "net_spin_moment_mu_B": 3, "new_bonds_angstrom": {"C126–C130": 1.56, "C130–C140": 1.57, "C130–C158": 1.54}, "broken_bonds_angstrom": {"Si113–C130": 3.34, "Si129–C130": 3.39, "C130–Si145": 3.59}}, {"eV_higher": 1.72, "net_spin_moment_mu_B": 3, "new_bonds_angstrom": {"C126–C140": 1.57, "C130–C140": 1.6, "C140–C158": 1.55}, "broken_bonds_angstrom": {"Si127–C140": 3.35, "Si133–C140": 3.38, "C140–Si159": 3.33}}]}}, {"charge": "−2", "formation_energy_eV": {"HSE06": 12.05, "HISS": 13.0, "r²SCAN": 10.73}, "in_HSE06": {"net_spin_moment_mu_B": 2, "atoms": [{"atom": "C158", "bonds_angstrom": {"Si151": 1.784, "Si185": 1.787, "Si157": 1.803}, "bond_angles_degrees": [112.4, 113.4, 116.6], "iao_charge": -1.22, "iao_charge_in_the_clean_stack": -1.15}, {"atom": "C140", "bonds_angstrom": {"Si133": 1.838, "Si159": 1.838, "Si127": 1.847}, "bond_angles_degrees": [113.3, 114.7, 116.3], "iao_charge": -0.88, "iao_charge_in_the_clean_stack": -1.09}, {"atom": "C126", "bonds_angstrom": {"Si107": 1.772, "Si119": 1.79, "Si125": 1.797}, "bond_angles_degrees": [111.5, 114.0, 114.1], "iao_charge": -1.17, "iao_charge_in_the_clean_stack": -1.06}, {"atom": "C130", "bonds_angstrom": {"Si113": 1.834, "Si129": 1.856, "Si145": 1.863}, "bond_angles_degrees": [113.4, 116.5, 118.3], "iao_charge": -0.87, "iao_charge_in_the_clean_stack": -1.07}], "distances_across_the_defect_angstrom": {"C158–C126": 3.22, "C158–C140": 3.25, "C158–C130": 3.33, "C140–C126": 3.35, "C140–C130": 3.37, "C126–C130": 3.45}, "largest_move_of_a_host_atom_angstrom": {"within 5 Å": 0.22, "beyond": 0.1}, "hirshfeld_spins": {"C130": 0.58, "C140": 0.56, "C158": 0.1}, "hyperfine_couplings_MHz": [{"atom": "C140", "isotope": "C-13", "isotropic": 66.6, "principal_values": [35.3, 36.2, 128.3]}, {"atom": "C130", "isotope": "C-13", "isotropic": 57.9, "principal_values": [25.6, 26.2, 121.9]}, {"atom": "C158", "isotope": "C-13", "isotropic": 21.2, "principal_values": [15.5, 16.0, 32.0]}, {"atom": "C126", "isotope": "C-13", "isotropic": 12.7, "principal_values": [8.7, 9.1, 20.2]}], "localised_orbitals": [{"eV": 1.06, "spin": "down", "filling": 1.0, "share_on_the_near_atoms": 0.67, "largest_shares": {"C158": 0.24, "C126": 0.18, "C140": 0.07, "C130": 0.05}}, {"eV": 1.5, "spin": "up", "filling": 1.0, "share_on_the_near_atoms": 0.75, "largest_shares": {"C158": 0.3, "C126": 0.14, "C140": 0.13}}, {"eV": 2.06, "spin": "up", "filling": 1.0, "share_on_the_near_atoms": 0.77, "largest_shares": {"C126": 0.36, "C158": 0.25}}, {"eV": 2.36, "spin": "down", "filling": 1.0, "share_on_the_near_atoms": 0.78, "largest_shares": {"C126": 0.32, "C158": 0.29}}, {"eV": 3.31, "spin": "down", "filling": 0.0, "share_on_the_near_atoms": 0.76, "largest_shares": {"C130": 0.26, "C140": 0.19, "C158": 0.08, "C126": 0.06}}, {"eV": 3.77, "spin": "down", "filling": 0.0, "share_on_the_near_atoms": 0.73, "largest_shares": {"C140": 0.3, "C130": 0.26}}], "included_correction_for_periodic_images_eV": 0.35, "near_atoms_angstrom": {"C158": [-0.97, -0.64, 1.59], "C126": [-0.98, -0.69, -1.64], "C140": [0.01, 2.04, 0.04], "C130": [2.01, -0.67, 0.09], "Si185": [0.05, 0.07, 2.88], "Si157": [-0.97, -2.43, 1.46], "Si107": [-0.06, -0.05, -3.01], "Si151": [-2.61, 0.05, 1.52], "Si113": [2.63, -0.02, -1.5], "Si127": [-0.9, 2.46, -1.51], "Si129": [1.71, -2.5, 0.08], "Si119": [-2.64, -0.05, -1.51], "Si159": [-0.93, 2.45, 1.56], "Si125": [-0.95, -2.48, -1.51], "Si133": [1.79, 2.5, 0.03], "Si145": [2.72, 0.1, 1.64], "O242": [1.68, -0.14, 2.85]}}, "change of HSE06's formation energy in a cell of twice the area, eV": 0.01, "higher_forms_without_the_electronic_search": {"r²SCAN": [{"eV_higher": 0.61, "net_spin_moment_mu_B": 0}, {"eV_higher": 1.16, "net_spin_moment_mu_B": 0, "new_bonds_angstrom": {"Si113–Si145": 2.5, "C126–C130": 1.59, "C130–C140": 1.59, "C130–C158": 1.56}, "broken_bonds_angstrom": {"Si113–C130": 3.51, "Si129–C130": 3.65, "C130–Si145": 3.87}}, {"eV_higher": 1.62, "net_spin_moment_mu_B": 0, "new_bonds_angstrom": {"C130–Si185": 2.15, "C140–Si185": 2.1, "C158–O216": 1.51}, "broken_bonds_angstrom": {"Si185–O216": 2.58}}]}}, {"charge": "−3", "formation_energy_eV": {"HSE06": 15.15, "HISS": 16.62, "r²SCAN": 13.43}, "in_HSE06": {"net_spin_moment_mu_B": 1, "atoms": [{"atom": "C158", "bonds_angstrom": {"Si151": 1.763, "Si185": 1.782, "Si157": 1.789}, "bond_angles_degrees": [114.0, 114.6, 116.6], "iao_charge": -1.25, "iao_charge_in_the_clean_stack": -1.15}, {"atom": "C140", "bonds_angstrom": {"Si133": 1.831, "Si159": 1.835, "Si127": 1.838}, "bond_angles_degrees": [113.4, 115.3, 116.7], "iao_charge": -0.87, "iao_charge_in_the_clean_stack": -1.09}, {"atom": "C126", "bonds_angstrom": {"Si107": 1.765, "Si119": 1.776, "Si125": 1.788}, "bond_angles_degrees": [112.5, 113.9, 115.3], "iao_charge": -1.18, "iao_charge_in_the_clean_stack": -1.06}, {"atom": "C130", "bonds_angstrom": {"Si113": 1.772, "Si145": 1.799, "Si129": 1.814}, "bond_angles_degrees": [111.7, 115.6, 115.6], "iao_charge": -1.19, "iao_charge_in_the_clean_stack": -1.07}], "distances_across_the_defect_angstrom": {"C158–C126": 3.26, "C140–C130": 3.29, "C158–C140": 3.29, "C158–C130": 3.32, "C140–C126": 3.38, "C126–C130": 3.41}, "largest_move_of_a_host_atom_angstrom": {"within 5 Å": 0.18, "beyond": 0.14}, "hirshfeld_spins": {"C140": 0.56}, "hyperfine_couplings_MHz": [{"atom": "C140", "isotope": "C-13", "isotropic": 133.4, "principal_values": [71.3, 71.5, 257.5]}, {"atom": "C130", "isotope": "C-13", "isotropic": 24.2, "principal_values": [17.3, 17.5, 37.8]}, {"atom": "Si133", "isotope": "Si-29", "isotropic": 33.9, "principal_values": [32.6, 33.4, 35.9]}, {"atom": "Si127", "isotope": "Si-29", "isotropic": 33.0, "principal_values": [31.2, 32.7, 35.1]}], "localised_orbitals": [{"eV": 2.68, "spin": "up", "filling": 1.0, "share_on_the_near_atoms": 0.77, "largest_shares": {"C130": 0.44, "C158": 0.14}}, {"eV": 2.72, "spin": "up", "filling": 1.0, "share_on_the_near_atoms": 0.77, "largest_shares": {"C126": 0.34, "C158": 0.24}}, {"eV": 2.78, "spin": "down", "filling": 1.0, "share_on_the_near_atoms": 0.78, "largest_shares": {"C158": 0.31, "C126": 0.29}}, {"eV": 2.84, "spin": "down", "filling": 1.0, "share_on_the_near_atoms": 0.77, "largest_shares": {"C130": 0.41, "C126": 0.1, "C158": 0.09}}, {"eV": 4.14, "spin": "down", "filling": 0.0, "share_on_the_near_atoms": 0.43, "largest_shares": {"C140": 0.28}}], "included_correction_for_periodic_images_eV": 0.79, "near_atoms_angstrom": {"C158": [-1.01, -0.65, 1.61], "C130": [1.94, -0.61, 0.08], "C126": [-1.0, -0.7, -1.64], "C140": [0.01, 2.05, 0.03], "Si185": [0.05, 0.06, 2.86], "Si129": [1.72, -2.41, 0.08], "Si107": [-0.06, -0.05, -2.99], "Si113": [2.62, -0.04, -1.45], "Si157": [-0.97, -2.43, 1.46], "Si127": [-0.9, 2.46, -1.51], "Si151": [-2.62, 0.04, 1.53], "Si159": [-0.93, 2.45, 1.56], "Si125": [-0.95, -2.48, -1.51], "Si119": [-2.65, -0.05, -1.5], "Si133": [1.79, 2.48, 0.03], "Si145": [2.68, 0.08, 1.57], "O242": [1.68, -0.14, 2.84]}}, "change of HSE06's formation energy in a cell of twice the area, eV": -0.06, "higher_forms_without_the_electronic_search": {"r²SCAN": [{"eV_higher": 2.53, "net_spin_moment_mu_B": 1, "new_bonds_angstrom": {"C130–C158": 1.57}, "broken_bonds_angstrom": {"Si151–C158": 3.02}}]}}], "to_add_to_HSE06's_formation_energies_eV": {"with Si from 4H-SiC that is in equilibrium with the element C": -0.55}, "HSE06's levels beyond that range, without the electronic search, eV": {"−3/−4": 3.82}, "charges_tried_and_not_held": {"r²SCAN": {"+4": "a hole lay in the stack's own filled states, wholly or in part"}}, "agreement_of_the_functionals": {"formation_energies_of_one_sign": "6 of 6"}, "run_times": ["r²SCAN relaxation in our DFT code, 40 runs (246 to 247 atoms): 31 to 352 s each on 16 vCPUs (AMD EPYC, Intel Xeon).", "search of the defect's forms with the learned potential PET-MAD, 2 runs (246 atoms): 633 to 747 s each on 16 vCPUs (AMD EPYC).", "r²SCAN single point with a search for lower states in our DFT code, 9 runs (246 to 247 atoms): 78 to 534 s each on 16 vCPUs (AMD EPYC).", "r²SCAN rough single points on the proposed forms in our DFT code, 5 runs (246 atoms): 55 to 82 s each on 16 vCPUs (AMD EPYC).", "relaxations with a learned potential, and not DFT, 14 runs (246 atoms): 8 to 15 s each on one shared H100.", "HSE06 relaxation in our DFT code (247 atoms): 183 s on 16 vCPUs (AMD EPYC).", "HSE06 single point with a search for lower states in our DFT code, 4 runs (246 to 247 atoms): 29 to 54 s each on one H200.", "HSE06 relaxation in our DFT code, 7 runs (246 atoms): 12 to 36 s each on one H200.", "HSE06 relaxation in our DFT code, 2 runs (246 atoms): 19 s each on one H100.", "HSE06 single point with a search for lower states in our DFT code, 3 runs (246 atoms): 29 to 37 s each on one H100.", "HISS single point with a search for lower states in our DFT code, 5 runs (246 to 247 atoms): 40 to 66 s each on one H200.", "HISS single point with a search for lower states in our DFT code, 2 runs (246 atoms): 45 to 53 s each on one H100.", "TASK single point with a search for lower states in our DFT code, 7 runs (246 to 247 atoms): 69 to 398 s each on 16 vCPUs (AMD EPYC, Intel Xeon).", "HSE06 single point with a search for lower states in our DFT code, 10 runs (246 atoms): 552 to 5,742 s each on 16 vCPUs (AMD EPYC, AMD EPYC 9755, Intel Xeon).", "HSE06 relaxation in our DFT code, 3 runs (493 to 494 atoms): 574 to 3,292 s each on 32 vCPUs (AMD EPYC, Intel Xeon).", "HSE06 relaxation in our DFT code, 4 runs (493 atoms): 862 to 2,155 s each on 60 vCPUs (AMD EPYC, Intel Xeon)."]}